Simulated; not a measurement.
{"formula": "Fe3Pt12Al", "space_group": "P4/mmm", "property": "electric field gradients and quadrupole couplings", "method": {"name": "r²SCAN", "program": "dft", "known_error": "These runs use the DFT code's usual PAW data, as the ground state did."}, "notes": ["The gradients are for atoms at rest. Vzz is the tensor's principal value of largest size. A coupling is the size of eQVzz/h, for the isotope's tabulated quadrupole moment Q (Stone, IAEA, INDC(NDS)-0833, 2021). A site's number counts its element's sites in the structure's order.", "Spin–orbit coupling is left out, which can move the gradients at and beside Pt. In our tests it moved some heavy elements' by next to nothing, and Bi's in Bi₂Se₃ by over half.", "The remaining notes are on the crystal's structure and ground state.", "r²SCAN puts the magnetic metals Cr, Fe and Co too low in energy beside many of their compounds, so one that has been made can seem unstable, most of all where that element is among its competing phases.", "r²SCAN can give a metal moments that are too large, or that the real one lacks, and can choose the wrong order."], "caution": "Some of these results are doubtful; see the notes after them.", "values": {"sites": {"Fe1": {"Vzz_1e21_V_per_m2": 0.86, "asymmetry": 0.13}, "Fe2": {"Vzz_1e21_V_per_m2": 0.63, "asymmetry": 0.97}, "Pt1": {"Vzz_1e21_V_per_m2": -5.75, "asymmetry": 0.03, "Vzz_axis": "along c"}, "Pt2": {"Vzz_1e21_V_per_m2": -9.99, "asymmetry": 0.01, "Vzz_axis": "along c"}, "Pt3": {"Vzz_1e21_V_per_m2": -6.46, "asymmetry": 0.17, "Vzz_axis": "along c"}, "Pt4": {"Vzz_1e21_V_per_m2": -5.71, "asymmetry": 0.09, "Vzz_axis": "at right angles to c"}, "Pt5": {"Vzz_1e21_V_per_m2": -8.18, "asymmetry": 0.14, "Vzz_axis": "at right angles to c"}, "Al": {"Vzz_1e21_V_per_m2": 0.09, "asymmetry": 0.57, "isotope": "27Al", "quadrupole_coupling_size_MHz": 0.311, "highest_NQR_line_MHz": 0.088}}}, "structure": {"cell": {"a": 3.88, "c": 15.588}, "sites": [["Fe", "1a", 0, 0, 0], ["Fe", "2g", 0, 0, 0.2503], ["Pt", "1c", 0.5, 0.5, 0], ["Pt", "1d", 0.5, 0.5, 0.5], ["Pt", "2h", 0.5, 0.5, 0.2501], ["Pt", "4i", 0, 0.5, 0.1249], ["Pt", "4i", 0, 0.5, 0.3749], ["Al", "1b", 0, 0, 0.5]], "relaxed_in": "r²SCAN", "starting_structure": "a calculated one from the Alexandria database"}, "ground_state": {"method": "r²SCAN", "program": "dft", "energy_above_hull_meV_per_atom": 3, "magnetic_order": "antiferromagnetic"}, "notes_on_the_results": {"notes": ["By Löwdin's projections in the DFT code, Pt2's d orbitals hold 8.97 electrons, and dxy + dx²−y² − (dxz + dyz)/2 − dz² is +0.06, with z along the axis of Vzz; Pt3's d orbitals hold 8.99 electrons, and dxy + dx²−y² − (dxz + dyz)/2 − dz² is +0.06, with z along the axis of Vzz; Pt5's d orbitals hold 8.99 electrons, and dxy + dx²−y² − (dxz + dyz)/2 − dz² is +0.07, with z along the axis of Vzz. These counts move charge from anions to cations, so they compare only between sites with like neighbours, and to about 0.03 electron. A positive imbalance makes Vzz more positive, but uneven p orbitals, which aren't counted, often outweigh it.", "The gradient at Pt1, Pt2, Pt3, Pt4 and Pt5 is what is left of large parts that cancel.", "At Fe1, Fe2 and Al, a coarser mesh of k-points may change the gradient by up to a quarter, or by 0.04 × 10²¹ V/m² where it is small.", "We haven't compared a gradient at Pt1, Pt2, Pt3, Pt4 and Pt5 with measurement, so the known error doesn't cover it.", "The gradients are those of the magnetic state, whose order, uneven filling of the orbitals or slight distortion can give a site a gradient or an asymmetry that the structure's symmetry forbids. Where it makes a site's atoms differ, the largest is given. Vzz runs from −5.71 to −3.88 at Pt4. An NQR line leaves out the hyperfine field of that order, which would split it.", "Where the asymmetry is near 1, Vzz's sign and axis say little.", "The remaining notes are on the crystal's structure and ground state.", "In its magnetic order, a distortion strains the crystal by up to 0.5%, which is averaged out in the structure that is given."]}, "run_times": {"this_property": ["r²SCAN single point with electric field gradients (32 atoms, 252 k-points, spin-polarised): 3.5 min on 16 vCPUs (Intel Xeon).", "r²SCAN single point with electric field gradients on a coarser k-mesh as a check (32 atoms, 112 k-points, spin-polarised): 77 s on 16 vCPUs (Intel Xeon).", "r²SCAN single point (32 atoms, 576 k-points, spin-polarised): 8.9 min on 16 vCPUs (AMD EPYC).", "Together these used 3.6 vCPU-hours."]}}